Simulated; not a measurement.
{"formula": "Sr2Zn4Ga3Sn", "space_group": "P-4m2", "property": "surface energy and work function", "of": {"face": "(1 1 2)", "termination": "Ga, with Zn at 0.11 Å beneath it as cut"}, "method": {"name": "r²SCAN on a slab", "program": "dft", "known_error": "In our r²SCAN tests, work functions were 0.2 eV too low on average and up to 0.7 (37 faces of 16 crystals), and five elements' mean surface energies within 21% of measurement; compounds' are untested."}, "notes": ["The surface stress is rough: in our test on one face of a metal, it went from 0.8 to 1.9 N/m with the mesh and the thickness.", "The cut breaks 10.2 Sr–Zn (3.34 to 3.43 Å), 7.7 Sr–Ga (3.35 to 3.60 Å), 7.7 Zn–Ga (2.59 to 2.72 Å), 2.6 Ga–Sn (3.10 Å), 2.6 Sr–Sn (3.60 Å), 2.6 Zn–Sn (2.72 Å) and 2.6 Zn–Zn (3.10 Å) bonds per nm², for the two new faces together.", "The slab is bare and stoichiometric. A learned potential (PET-OMat) chose its cut and starting positions, from which r²SCAN relaxed it. A reconstruction may have been missed, and no other thickness was tried.", "The values leave out spin–orbit coupling."], "values": {"surface_energy_J_per_m2": 0.79, "work_function_eV": 3.7, "tensile_surface_stress_averaged_over_directions_N_per_m": 0.6, "outer_atoms_move_out_from_slab_middle_A": {"Ga": -0.21}}, "structure": {"cell": {"a": 4.387, "c": 10.981}, "sites": [["Sr", "2g", 0, 0.5, 0.2406], ["Zn", "1a", 0, 0, 0], ["Zn", "1b", 0.5, 0.5, 0], ["Zn", "2g", 0, 0.5, 0.6461], ["Ga", "1c", 0.5, 0.5, 0.5], ["Ga", "2g", 0, 0.5, 0.8739], ["Sn", "1d", 0, 0, 0.5]], "relaxed_in": "r²SCAN", "starting_structure": "a calculated one from the Alexandria database", "slab": {"atoms": 40, "thickness_A": 10.8, "surface_cell": {"a": 6.2, "b": 12.61, "gamma": 90.0}}}, "ground_state": {"method": "r²SCAN", "program": "dft", "energy_above_hull_meV_per_atom": 44, "magnetic_order": "none"}, "run_times": {"this_property": ["The learned potential PET-OMat, first guess at the structure, which DFT may not use (10 atoms): 9 s on 4 vCPUs (Intel Xeon).", "The learned potential PET-OMat, screening and relaxations of candidate slabs, 3 runs (at most 112 atoms): from 30 s (1 face) to 5.2 min (13 faces) on 16 vCPUs, summing to 6.4 min.", "r²SCAN relaxation in a fixed cell, 4 runs (cell with vacuum): from 22 s (20 atoms, 36 k-points, 4 steps) to 45 s (30 atoms, 36 k-points, 5 steps) on 16 vCPUs, summing to 2.2 min.", "r²SCAN single point, 7 runs: from 9 s (10 atoms, 1,014 k-points) to 2.0 min (30 atoms, 65 k-points, cell with vacuum) on 16 vCPUs, summing to 5.8 min.", "r²SCAN single point (10 atoms, 169 k-points, cell with vacuum): 1.9 min on 4 vCPUs (Intel Xeon).", "Together these used 4.0 vCPU-hours.", "These runs were for 4 cuts of its faces together."]}}